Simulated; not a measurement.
{"formula": "SrAl2GeO6", "space_group": "C2/c", "property": "point defect", "of": {"defect": "Mg on Al's site"}, "method": {"name": "HSE06 supercell at one k-point, with the atoms held where r²SCAN left them after a search in PBEsol, and corrected for its size", "program": "VASP 6.6.1, with our DFT code for the band gap and the permittivities, and pydefect 0.10.1 for the correction"}, "notes": ["Charges from +1 to −1 were calculated, in a supercell of 80 atoms whose images lie 10.2 Å apart. There, at one mean-value k-point, away from Γ, VASP relaxed twelve defect structures with PBEsol, and then, with r²SCAN, the best at each charge that the defect held. A relaxation stops, often at its first step in the second functional, once it is predicted to gain under 4 meV more in the first or 8 meV in the second, and that gain is counted. One that runs out of steps may have up to 50 meV left. The size correction (after Kumagai and Oba) uses a static permittivity of 6.3 to 8.3 by axis.", "This Mg has no valence electron left to give once the defect's charge is −1, so at +1 the further holes are on the host's atoms. Only the nearest neighbours are listed, so longer bonds may be left out.", "The remaining notes are on the crystal's structure and ground state.", "The gap in r²SCAN is typically 20 to 30% too narrow, by our tests."], "caution": "Some of these results are doubtful; see the notes after them.", "structure": {"cell": {"a": 9.625, "b": 10.931, "c": 5.618, "beta": 110.07}, "sites": [["Sr", "4e", 0, 0.1542, 0.25], ["Al", "8f", 0.2362, 0.08, 0.8419], ["Ge", "4e", 0, 0.6947, 0.25], ["O", "8f", 0.0779, 0.3739, 0.0439], ["O", "8f", 0.1354, 0.2117, 0.698], ["O", "8f", 0.179, 0.0229, 0.0849]], "relaxed_in": "r²SCAN", "starting_structure": "a calculated one from the Alexandria database"}, "values": {"host_band_gap_eV": 5.61, "stable_charges": [1, -1], "transition_levels": [{"charges": "+1/-1", "above_valence_band_eV": 1.07, "below_conduction_band_eV": 4.54}]}, "ground_state": {"method": "r²SCAN", "program": "our DFT code", "energy_above_hull_meV_per_atom": 60, "magnetic_order": "none"}, "notes_on_the_results": {"notes": ["VASP then ran HSE06 on three of the defect's structures and on the perfect cell, with the atoms held. Those are the states that were stable in r²SCAN or might become so, and the hybrid hasn't tested any other charge. The valence-band top is the perfect cell's highest level, moved by r²SCAN's step from its k-point to the true top, and the gap of 5.6 eV is HSE06's by our DFT code.", "As the Fermi level rises through the gap, the defect's charge goes from +1 to −1. (+1/−1) lies 1.07 eV above the valence-band top and 4.54 eV below the conduction-band bottom. It takes more than one electron at once (negative U), and there the charge 0 lies 0.14 eV higher.", "Counting from the valence-band top, the study from r²SCAN's energies, in the same gap, has (+1/0) at 0.88 eV; (0/−1) at 1.08 eV.", "At a charge of −1, it has 4 O at 1.91 to 1.95 Å, where Al had 4 O at 1.76 Å. At a charge of +1, it has 4 O at 1.85 to 2.00 Å, where Al had 4 O at 1.76 Å, and one O atom has moved 1.2 Å off its site, and two O have formed a bond of 1.50 Å.", "HSE06 often makes so wide a gap too narrow, by a few tenths of an eV or, in the widest, by over 2 eV, so levels may lie further from one edge or both than is given, and one just inside the true gap may be missed."], "on_the_method": {"known_error": "Only two deep acceptors' levels were checked, which were 0.06 and 0.13 eV deeper than measured."}}, "run_times": {"this_property": ["Our DFT code, r²SCAN single point (20 atoms, 36 k-points): 25 s on 4 vCPUs (Intel Xeon).", "Our DFT code, HSE06 single point (20 atoms, 24 k-points): 62 s on 16 vCPUs (Intel Xeon).", "Our DFT code, r²SCAN single point with band energies (20 atoms, 75 k-points, bands at 4 k-points): 32 s on 4 vCPUs (Intel Xeon).", "Our DFT code, r²SCAN DFPT Γ-point phonons, permittivity and Born charges with their ground state (20 atoms, 36 k-points, further k-points of its own for the field's response): 82 s on 16 vCPUs (Intel Xeon).", "pydefect, finite-size charge corrections, 13 runs: 2 to 3 s each on 4 vCPUs (AMD EPYC), summing to 28 s.", "Its runs, timed or not, include those on the perfect crystal, and the semilocal search for the defect's structures."]}}